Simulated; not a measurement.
{"series": "recombinative desorption, as the crystal changes (reaction: C₂H₅* + H* → C₂H₆(g); face: (001)-β2(2×4); cover of the other sites: none; site: a threefold atom at the trench's edge and the dimer atom that it bears)", "what_changes": "the crystal", "about": "These values are gathered from the members' own records, and the series may have further members that aren't given here. A pair of members is compared in the methods that have both. The methods disagree on it if two put it in opposite orders, each by more than any stated margin, and it's otherwise too close to tell if one is within that margin. Signs are counted likewise. A percentage is null where the mean size is within the margin. Agreement between methods doesn't show that they're right.", "quantities": [{"quantity": "the barrier from the lowest earlier minimum on the surface to the saddle, in eV", "methods_and_checks": ["Plane-wave PAW DFT on slabs in the DFT code, with no zero-point terms. A learned potential proposed the structures, r²SCAN+rVV10 converged them, and any other method is a single point on those. This sort of step missed our check against measurements. Against 6 measured barriers to the desorption of H₂ from Si, Ge and diamond, and of HCl and HBr from Ge, with zero-point terms added and the lowest of our mechanisms for each, r²SCAN+rVV10 was off by 0.33 eV on average (15% of their mean size), and too high in 4. On the same structures the error was 0.34 eV (15%) in HSE06-D3(BJ), 0.43 eV (19%) in rev-vdW-DF2, 0.49 eV (21%) in RPBE. Of 8 differences over 0.3 eV between those cases, r²SCAN+rVV10 had the right sign in 8, and was off by 0.63 eV (39%) on average. Most of the references rest on desorption peaks with an assumed prefactor, and are uncertain by about 15%. The largest misses, on diamond, are each for one mechanism. RPBE has no dispersion term, so can put a state that dispersion binds, as it does a large adsorbed molecule, far too high. The methods' agreement is therefore also counted without it."], "members": [{"member": "GaAs, at a threefold atom at the trench's edge and the dimer atom that it bears (Ga–C₂H₅ and As–H)", "note": "Its own record lists a doubt.", "r²SCAN+rVV10": 1.69, "HSE06-D3(BJ)": 1.79, "rev-vdW-DF2": 1.58, "RPBE": 1.61, "ωB97M-V": 2.03}, {"member": "InAs, at a threefold atom at the trench's edge and the dimer atom that it bears (In–C₂H₅ and As–H)", "note": "Its own record lists a doubt.", "r²SCAN+rVV10": 1.58, "HSE06-D3(BJ)": 1.69, "rev-vdW-DF2": 1.49, "RPBE": 1.57}], "agreement": {"margin": 0.03, "all methods but RPBE": {"on_each_member's_sign": {"agree": 2, "disagree": 0}, "on_each_pair's_order": {"agree": 1, "disagree": 0}}, "all methods": {"on_each_member's_sign": {"agree": 2, "disagree": 0}, "on_each_pair's_order": {"agree": 1, "disagree": 0}}, "HSE06-D3(BJ) against r²SCAN+rVV10": {"on_each_member's_sign": {"agree": 2, "disagree": 0}, "on_each_pair's_order": {"agree": 1, "disagree": 0}, "mean_difference": 0.105, "mean_absolute_difference_as_percent_of_the_mean_size": 6.4, "mean_absolute_difference_in_changes_between_members_as_percent_of_their_mean_size": 9.1}, "rev-vdW-DF2 against r²SCAN+rVV10": {"on_each_member's_sign": {"agree": 2, "disagree": 0}, "on_each_pair's_order": {"agree": 1, "disagree": 0}, "mean_difference": -0.1, "mean_absolute_difference_as_percent_of_the_mean_size": 6.1, "mean_absolute_difference_in_changes_between_members_as_percent_of_their_mean_size": 18.2}, "RPBE against r²SCAN+rVV10": {"on_each_member's_sign": {"agree": 2, "disagree": 0}, "on_each_pair's_order": {"agree": 1, "disagree": 0}, "mean_difference": -0.045, "mean_absolute_difference_as_percent_of_the_mean_size": 2.8, "mean_absolute_difference_in_changes_between_members_as_percent_of_their_mean_size": 63.6}}}, {"quantity": "the largest rise on the whole way from the reactants to the products, any desorption included, in eV", "methods_and_checks": ["Plane-wave PAW DFT on slabs in the DFT code, with no zero-point terms. A learned potential proposed the structures, r²SCAN+rVV10 converged them, and any other method is a single point on those. This sort of step missed our check against measurements. Against 6 measured barriers to the desorption of H₂ from Si, Ge and diamond, and of HCl and HBr from Ge, with zero-point terms added and the lowest of our mechanisms for each, r²SCAN+rVV10 was off by 0.33 eV on average (15% of their mean size), and too high in 4. On the same structures the error was 0.34 eV (15%) in HSE06-D3(BJ), 0.43 eV (19%) in rev-vdW-DF2, 0.49 eV (21%) in RPBE. Of 8 differences over 0.3 eV between those cases, r²SCAN+rVV10 had the right sign in 8, and was off by 0.63 eV (39%) on average. Most of the references rest on desorption peaks with an assumed prefactor, and are uncertain by about 15%. The largest misses, on diamond, are each for one mechanism. RPBE has no dispersion term, so can put a state that dispersion binds, as it does a large adsorbed molecule, far too high. The methods' agreement is therefore also counted without it."], "members": [{"member": "GaAs, at a threefold atom at the trench's edge and the dimer atom that it bears (Ga–C₂H₅ and As–H)", "note": "Its own record lists a doubt.", "r²SCAN+rVV10": 1.69, "HSE06-D3(BJ)": 1.79, "rev-vdW-DF2": 1.58, "RPBE": 1.61, "ωB97M-V": 2.03}, {"member": "InAs, at a threefold atom at the trench's edge and the dimer atom that it bears (In–C₂H₅ and As–H)", "note": "Its own record lists a doubt.", "r²SCAN+rVV10": 1.58, "HSE06-D3(BJ)": 1.69, "rev-vdW-DF2": 1.49, "RPBE": 1.57}], "agreement": {"margin": 0.03, "all methods but RPBE": {"on_each_member's_sign": {"agree": 2, "disagree": 0}, "on_each_pair's_order": {"agree": 1, "disagree": 0}}, "all methods": {"on_each_member's_sign": {"agree": 2, "disagree": 0}, "on_each_pair's_order": {"agree": 1, "disagree": 0}}, "HSE06-D3(BJ) against r²SCAN+rVV10": {"on_each_member's_sign": {"agree": 2, "disagree": 0}, "on_each_pair's_order": {"agree": 1, "disagree": 0}, "mean_difference": 0.105, "mean_absolute_difference_as_percent_of_the_mean_size": 6.4, "mean_absolute_difference_in_changes_between_members_as_percent_of_their_mean_size": 9.1}, "rev-vdW-DF2 against r²SCAN+rVV10": {"on_each_member's_sign": {"agree": 2, "disagree": 0}, "on_each_pair's_order": {"agree": 1, "disagree": 0}, "mean_difference": -0.1, "mean_absolute_difference_as_percent_of_the_mean_size": 6.1, "mean_absolute_difference_in_changes_between_members_as_percent_of_their_mean_size": 18.2}, "RPBE against r²SCAN+rVV10": {"on_each_member's_sign": {"agree": 2, "disagree": 0}, "on_each_pair's_order": {"agree": 1, "disagree": 0}, "mean_difference": -0.045, "mean_absolute_difference_as_percent_of_the_mean_size": 2.8, "mean_absolute_difference_in_changes_between_members_as_percent_of_their_mean_size": 63.6}}}, {"quantity": "the reaction energy, in eV", "methods_and_checks": ["Plane-wave PAW DFT on slabs in the DFT code, with no zero-point terms. A learned potential proposed the structures, r²SCAN+rVV10 converged them, and any other method is a single point on those. This sort of step missed our check against measurements. Against 6 measured barriers to the desorption of H₂ from Si, Ge and diamond, and of HCl and HBr from Ge, with zero-point terms added and the lowest of our mechanisms for each, r²SCAN+rVV10 was off by 0.33 eV on average (15% of their mean size), and too high in 4. On the same structures the error was 0.34 eV (15%) in HSE06-D3(BJ), 0.43 eV (19%) in rev-vdW-DF2, 0.49 eV (21%) in RPBE. Of 8 differences over 0.3 eV between those cases, r²SCAN+rVV10 had the right sign in 8, and was off by 0.63 eV (39%) on average. Most of the references rest on desorption peaks with an assumed prefactor, and are uncertain by about 15%. The largest misses, on diamond, are each for one mechanism. RPBE has no dispersion term, so can put a state that dispersion binds, as it does a large adsorbed molecule, far too high. The methods' agreement is therefore also counted without it."], "members": [{"member": "GaAs, at a threefold atom at the trench's edge and the dimer atom that it bears (Ga–C₂H₅ and As–H)", "note": "Its own record lists a doubt.", "r²SCAN+rVV10": 0.08, "HSE06-D3(BJ)": 0.18, "rev-vdW-DF2": -0.11, "RPBE": -0.63, "ωB97M-V": 0.2}, {"member": "InAs, at a threefold atom at the trench's edge and the dimer atom that it bears (In–C₂H₅ and As–H)", "note": "Its own record lists a doubt.", "r²SCAN+rVV10": -0.29, "HSE06-D3(BJ)": -0.19, "rev-vdW-DF2": -0.44, "RPBE": -0.87}], "agreement": {"margin": 0.03, "all methods but RPBE": {"on_each_member's_sign": {"agree": 1, "disagree": 1}, "on_each_pair's_order": {"agree": 1, "disagree": 0}}, "all methods": {"on_each_member's_sign": {"agree": 1, "disagree": 1}, "on_each_pair's_order": {"agree": 1, "disagree": 0}}, "HSE06-D3(BJ) against r²SCAN+rVV10": {"on_each_member's_sign": {"agree": 2, "disagree": 0}, "on_each_pair's_order": {"agree": 1, "disagree": 0}, "mean_difference": 0.1, "mean_absolute_difference_as_percent_of_the_mean_size": 54.1, "mean_absolute_difference_in_changes_between_members_as_percent_of_their_mean_size": 0.0}, "rev-vdW-DF2 against r²SCAN+rVV10": {"on_each_member's_sign": {"agree": 1, "disagree": 1}, "on_each_pair's_order": {"agree": 1, "disagree": 0}, "mean_difference": -0.17, "mean_absolute_difference_as_percent_of_the_mean_size": 91.9, "mean_absolute_difference_in_changes_between_members_as_percent_of_their_mean_size": 10.8}, "RPBE against r²SCAN+rVV10": {"on_each_member's_sign": {"agree": 1, "disagree": 1}, "on_each_pair's_order": {"agree": 1, "disagree": 0}, "mean_difference": -0.645, "mean_absolute_difference_as_percent_of_the_mean_size": 348.6, "mean_absolute_difference_in_changes_between_members_as_percent_of_their_mean_size": 35.1}}}]}